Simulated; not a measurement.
{"formula": "Sc5RuIn2", "space_group": "Pbam", "property": "optical response and colour of a metal", "method": {"name": "r²SCAN", "program": "dft", "known_error": "In our tests on 21 metals, its reflectance near 633 nm missed the measured one by 4 percentage points in the median, but by 19 to 28 in copper, TiN and AuAl₂, and in an earlier test by 38 in VN."}, "notes": ["The spectrum is that of independent particles, without local fields or spin–orbit coupling. The free electrons' damping isn't calculated, but taken as 0.1 eV. The transitions between bands are smeared by 0.1 eV, and their lifetimes, which would smooth peaks and dips, are left out.", "A reflectance is a flat surface's at normal incidence, and the colour is that of its mirror reflection in daylight. They and ε are means over polarisations. The film is free-standing and has that mean ε, and the sunlight is AM1.5G. The sphere is far smaller than the wavelength, and a value for a range is a mean over photon energy.", "The lowest plasmon is taken as the first energy at which ε₁ rises through zero with an ε₂ under 2, or under 5 if that zero is sharp. The strongest peak of energy loss can lie far higher. Over 8 eV ε₁ often grazes zero, so the plasmon can be many eV wide, and another zero could have counted. Its energy hasn't been tested against measurement."], "caution": "The crystal's structure or ground state is in some doubt; see the notes after the results.", "structure": {"cell": {"a": 6.234, "b": 11.776, "c": 4.685}, "sites": [["Sc", "2a", 0, 0, 0], ["Sc", "4g", 0.1099, 0.2822, 0], ["Sc", "4h", 0.167, 0.5943, 0.5], ["Ru", "2c", 0, 0.5, 0], ["In", "4h", 0.1339, 0.8503, 0.5]], "relaxed_in": "r²SCAN", "starting_structure": "a guess, made by putting other elements into a known structure and scaling its cell"}, "values": {"unscreened_plasma_energy_of_free_electrons_eV": 2.21, "least_unscreened_plasma_energy_over_polarisations_eV": 2.04, "polarisation_of_plasmon_and_onset": "along c", "lowest_plasmon_eV": 13.01, "interband_onset_eV": null, "reflectance_percent": {"450 nm": 48, "550 nm": 49, "633 nm": 51, "650 nm": 53}, "permittivity_at_633_nm": {"ε1": -0.6, "ε2": 16}, "interband_ε2": {"0.5 eV": 57, "0.75 eV": 46, "1 eV": 36, "1.25 eV": 31, "1.5 eV": 27, "2 eV": 16, "3 eV": 14, "5 eV": 7.8}, "plasmonic_quality_−ε1/ε2_at_633_nm": 0.04, "colour_CIELAB": {"L*": 76, "a*": 1, "b*": 1, "C*": 2}, "sunlight_absorbed_by_an_opaque_piece_percent": 44, "daylight_through_a_10_nm_film_percent": 28, "width_of_hyperbolic_range_eV": 0.0, "absorption_of_a_small_sphere_in_water_um2_per_um3": {"400 to 700 nm": 16, "700 to 1350 nm": 5.2}, "mean_interband_ε2_from_800_to_2500_nm": 38}, "ground_state": {"method": "r²SCAN", "program": "dft", "energy_above_hull_meV_per_atom": 53, "magnetic_order": "none"}, "notes_on_the_results": {"notes": ["The free electrons' plasma energy is 2.21 eV (2.0 along a, 2.2 along b and 2.3 along c). The plasmon is given for light polarised along c, where the crystal conducts best. That polarisation's ε₁ first rises through zero at 0.24 eV, but with an ε₂ of 107 that is too damped to count as a plasmon. The lowest zero that is sharp, or has little loss, is the plasmon at 13.01 eV.", "For light polarised along c, the ε₂ of the transitions between bands is already over 1 at 0.3 eV, the lowest energy that is looked at, so no onset is given. A clear window, in which it stays under 1 just above the plasmon, is looked for only where the plasmon lies under 5 eV.", "At 633 nm, by axis, ε is −4.1 + 15i along a, 0.19 + 19i along b and 2.1 + 15i along c. Depending on the polarisation, it reflects 55% along a, 52% along b and 47% along c, a contrast of 8 points.", "The absorption of a small sphere of it in water has no strong, clear peak between 0.5 and 5 eV, but rises to 64 μm² per μm³ by 5 eV. The sphere's plasmon needs ε₁ near −3.5 and a small ε₂.", "From 0.58 eV to 2.43 eV, ε₁ is negative for one polarisation and positive for another, and that is the widest of several such stretches. But to count as hyperbolic it has to be larger in size than ε₂ in both, and no such range is 0.05 eV wide. Within that stretch it comes nearest at 0.76 eV, where ε is 15 + 54i along a, 11 + 37i along b and −12 + 48i along c.", "The remaining notes are on the crystal's structure and ground state.", "The crystal's relaxation moved far from the starting structure."]}, "run_times": {"this_property": ["r²SCAN single point with independent-particle optics (16 atoms, 180 k-points, 90-point k-mesh for the optics, 256 bands, k·p interpolation between the k-points): 1.7 min on 4 vCPUs (AMD EPYC)."]}}